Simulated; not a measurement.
{"material": "amorphous SiO₂/largely crystalline HfO₂ with an oxide layer of 50% C and 50% Ta", "family": "dipole layers between amorphous silica and largely crystalline hafnia", "design": {"dopant": "Ta", "codopant": "C", "share": 50}, "added_cations_1e14_per_cm2": {"C": 3.63, "Ta": 3.63}, "method": "Learned potentials made this structure. NEP89 quenched the two films, and PET-MAD relaxed them, and then, with every mass set to 25 u, melted the middle of the stack at 5000 K, held it at 3200 K for 4.5 ps, cooled it to 1400 K in 9 ps and then to 100 K, and relaxed it. r²SCAN at 500 eV (PAW, Γ point, dipole correction) then relaxed it for up to 12 steps, towards 0.12 eV/Å. Atoms tagged 0 stayed where the potentials put them, and those tagged 2 moved as one body. The undoped stacks' and crystalline oxides' values were calculated beforehand in the DFT code, with the same PAW files. A threshold shift is the vacuum step of a blank, which is the same stack with a layer of HfO₂, less this stack's. In trials with C alone, no chain of bonds joined the silica to the hafnia in 12 of 16 cells. The shift of such a cell is that of two separate faces with the oxide between them, and not of a bonded gate stack. About half of the carbon was free CO₂.", "check_against_measurements": "This method missed its check: for six elements, differences between mean shifts were 0.32 V off, where 0.25 was allowed and predicting no change gives 0.44. That supports a large change's direction, and not its size. The other quantities are unchecked.", "limits": "There is no silicon channel, gate metal or fixed charge, and the layer was put at the interface by hand. The potentials have no explicit long-range electrostatics. PET-MAD's energies favour large dipoles more than r²SCAN's do, so it probably exaggerates differences between layers. The slab's free faces can set its gap. The melt's height is fixed by an assumed volume for each oxide, which the added thickness mostly repeats.", "note": "This is one small glass. Its step scatters from glass to glass by 0.6 to 1.2 V, depending on the layer, so only the mean of many is a prediction. A state's shares are as the DFT code divides it among the atoms, and another division would give other shares.", "zero_of_the_shifts": "The blank only adds HfO₂ to HfO₂, which should shift nothing, yet its vacuum step lies 0.26 ± 0.05 V from that of the stack with no layer, for an unknown cause. So the zero of these shifts is unsure by about that much, and those from the blank were mostly more negative than the measured ones.", "threshold_shift_of_all_cells_V": {"mean": -0.28, "standard_error": 0.088, "cells": 122, "mean_from_the_stack_with_no_layer": -0.017}, "r2SCAN": {"vacuum_step_hafnia_less_silica_eV": -0.595, "slab_gap_eV": 3.914, "highest_filled_state_shares": {"O": 0.96, "Si": 0.0, "Hf": 0.04, "Ta": 0.0, "C": 0.0}, "lowest_empty_state_shares": {"O": 0.33, "Si": 0.02, "Hf": 0.07, "Ta": 0.59, "C": 0.0}, "threshold_shift_V": -1.086, "largest_force_left_eV_per_angstrom": 0.096, "dopants": {"C": {"effective_coordination_number": 2.58, "oxygen_bond_angstrom": 1.246, "share_of_its_oxygens_on_Si": 0.18, "share_of_its_oxygens_on_Hf": 0.55}, "Ta": {"effective_coordination_number": 4.35, "oxygen_bond_angstrom": 1.88, "share_of_its_oxygens_on_Si": 0.19, "share_of_its_oxygens_on_Hf": 0.69}}, "Si_O_Si_bridges": 44, "oxygens_on_one_Si": 8, "O_O_bonds": 0}, "structure_from_the_learned_potentials": {"cell_angstrom": [10.5, 10.5, 30.0], "elements": "O O Si O O Si O Si Si O O O Si O O O O O O O O O O Si O O O O O Si Si O Si Si O O O O Si O O O O Si Si O Si Si Si O O Si Si O Si O O O Si O O O Si O Si O O Si O O O Si O O Hf O O O Hf O Hf O O O O O O Hf O O Hf O O O O O Hf O Hf O Hf O Hf O Hf Hf O Hf Hf Hf O Hf O O Hf O O Hf O Hf O Hf O O O O O O O O Hf Hf O Hf O O O O Hf O Hf O O O Ta O O O O O O C O O O Ta C C O O O O C Ta O O O Ta O O", "tags": "10111001000001111011110001100110010111100010001010000010110100100001101012122121121112211211112112221122221222212121212211221221111211122221121211111111111111111111111111", "positions_angstrom": [[6.692, 7.765, 11.386], [4.267, 9.809, 8.717], [2.28, 1.681, 11.275], [0.1, 2.976, 13.393], [0.722, 2.109, 11.081], [1.011, 0.326, 6.67], [6.202, 9.382, 6.796], [7.757, 0.206, 11.865], [4.406, 6.244, 7.138], [1.91, 1.123, 5.568], [3.037, 5.492, 7.529], [6.726, 3.792, 5.109], [10.164, 8.204, 6.557], [1.212, 6.58, 9.811], [8.992, 0.64, 12.828], [2.419, 0.464, 12.33], [8.904, 3.473, 11.323], [7.624, 4.59, 7.527], [2.226, 9.241, 10.425], [6.613, 10.0, 12.748], [3.123, 2.924, 11.855], [2.894, 1.206, 9.871], [8.337, 10.475, 7.787], [10.288, 6.881, 9.098], [7.386, 8.302, 8.835], [1.914, 4.064, 9.292], [8.392, 9.652, 10.82], [5.408, 3.419, 7.39], [9.9, 5.67, 8.092], [2.77, 9.395, 11.983], [5.76, 8.652, 12.423], [10.489, 1.35, 7.375], [3.357, 1.663, 6.095], [1.778, 5.214, 10.432], [8.288, 2.269, 6.455], [0.704, 4.725, 11.54], [3.205, 5.434, 11.22], [3.916, 4.564, 13.856], [7.9, 8.173, 10.352], [9.252, 4.658, 5.605], [2.946, 2.609, 7.376], [0.332, 9.541, 5.944], [4.357, 9.102, 11.781], [2.288, 4.052, 7.704], [7.985, 3.82, 6.137], [8.599, 2.178, 9.091], [7.805, 2.771, 10.354], [4.647, 9.438, 7.176], [2.789, 10.217, 9.237], [0.233, 6.815, 5.922], [1.908, 10.267, 7.894], [6.268, 4.406, 8.38], [8.918, 1.454, 7.693], [4.84, 5.424, 5.772], [3.821, 4.308, 12.197], [10.433, 8.205, 8.171], [2.176, 8.557, 13.226], [6.629, 3.783, 9.828], [7.622, 9.087, 7.45], [9.153, 7.127, 10.261], [4.16, 0.255, 6.323], [5.475, 5.844, 8.347], [10.44, 3.338, 11.806], [4.175, 7.852, 6.929], [10.364, 5.351, 6.56], [8.543, 8.26, 6.397], [1.026, 4.237, 6.703], [5.316, 7.822, 15.4], [5.404, 7.865, 13.784], [4.233, 2.712, 5.179], [7.15, 1.53, 11.163], [5.255, 3.833, 5.794], [1.994, 1.742, 19.39], [6.676, 0.784, 24.831], [7.239, 9.203, 20.895], [6.679, 4.283, 24.841], [1.424, 0.782, 24.832], [7.77, 0.638, 20.792], [2.72, 9.524, 24.462], [3.391, 5.93, 19.94], [5.338, 6.07, 20.436], [9.446, 2.531, 23.072], [4.151, 2.863, 18.673], [3.461, 0.06, 15.063], [5.131, 1.037, 21.138], [9.117, 7.783, 24.884], [6.724, 6.03, 22.879], [7.051, 5.879, 17.522], [10.342, 9.19, 18.927], [6.72, 9.533, 22.874], [2.156, 3.175, 17.674], [0.227, 0.766, 21.236], [5.253, 6.738, 18.416], [8.602, 7.186, 17.311], [6.725, 2.54, 22.877], [8.252, 3.868, 21.027], [6.938, 2.445, 20.849], [1.472, 6.028, 22.879], [2.722, 2.527, 24.465], [6.676, 7.784, 24.833], [1.02, 9.534, 20.61], [5.478, 4.216, 21.227], [7.972, 9.53, 24.458], [4.192, 9.526, 23.072], [0.058, 0.781, 23.358], [7.973, 2.529, 24.462], [9.539, 2.379, 19.101], [7.973, 6.03, 24.464], [2.721, 6.025, 24.467], [0.058, 7.78, 23.358], [3.866, 7.777, 24.889], [1.97, 9.032, 15.181], [3.87, 4.276, 24.891], [4.954, 0.262, 18.142], [5.306, 7.778, 23.362], [0.142, 4.536, 21.302], [4.195, 6.028, 23.079], [0.455, 2.646, 20.421], [1.424, 7.777, 24.834], [0.061, 4.281, 23.362], [7.847, 0.941, 17.429], [1.436, 5.942, 20.399], [9.117, 0.778, 24.883], [9.444, 9.532, 23.066], [5.568, 7.891, 21.232], [3.865, 0.772, 24.885], [1.475, 2.537, 22.878], [0.668, 7.682, 21.241], [8.243, 4.218, 17.205], [1.686, 7.142, 18.605], [3.394, 6.54, 17.73], [5.312, 4.28, 23.366], [0.604, 0.033, 14.798], [3.828, 0.85, 19.685], [8.785, 1.93, 15.39], [4.197, 2.53, 23.078], [1.471, 9.528, 22.875], [9.12, 4.278, 24.885], [5.306, 0.778, 23.359], [7.214, 5.857, 19.589], [8.767, 5.787, 20.873], [1.428, 4.28, 24.84], [8.477, 7.779, 21.217], [9.445, 6.03, 23.075], [10.319, 7.622, 17.948], [2.87, 9.702, 20.119], [0.359, 2.767, 16.808], [2.33, 10.301, 16.912], [6.336, 2.661, 18.884], [3.736, 7.783, 15.979], [6.013, 3.959, 14.63], [9.142, 7.033, 14.015], [5.474, 4.157, 12.401], [6.09, 9.16, 15.982], [2.803, 4.886, 16.974], [9.03, 2.573, 17.294], [3.012, 0.59, 16.148], [5.342, 3.294, 18.373], [9.138, 8.161, 13.725], [10.04, 6.182, 19.338], [3.16, 1.821, 16.407], [1.414, 4.153, 19.279], [5.248, 4.213, 13.766], [6.555, 10.126, 17.535], [6.101, 6.535, 15.906], [9.146, 5.915, 14.3], [0.716, 7.906, 16.275], [10.0, 1.366, 14.188], [5.502, 4.285, 17.637], [7.036, 9.003, 18.868]]}, "structure_after_r2SCAN": {"cell_angstrom": [10.5, 10.5, 30.0], "elements": "O O Si O O Si O Si Si O O O Si O O O O O O O O O O Si O O O O O Si Si O Si Si O O O O Si O O O O Si Si O Si Si Si O O Si Si O Si O O O Si O O O Si O Si O O Si O O O Si O O Hf O O O Hf O Hf O O O O O O Hf O O Hf O O O O O Hf O Hf O Hf O Hf O Hf Hf O Hf Hf Hf O Hf O O Hf O O Hf O Hf O Hf O O O O O O O O Hf Hf O Hf O O O O Hf O Hf O O O Ta O O O O O O C O O O Ta C C O O O O C Ta O O O Ta O O", "tags": "10111001000001111011110001100110010111100010001010000010110100100001101012122121121112211211112112221122221222212121212211221221111211122221121211111111111111111111111111", "positions_angstrom": [[6.674, 7.763, 11.357], [4.267, 9.809, 8.717], [2.286, 1.676, 11.281], [0.109, 2.947, 13.405], [0.73, 2.106, 11.072], [1.011, 0.326, 6.67], [6.202, 9.382, 6.796], [7.772, 0.193, 11.883], [4.406, 6.244, 7.138], [1.91, 1.123, 5.568], [3.037, 5.492, 7.529], [6.726, 3.792, 5.109], [10.164, 8.204, 6.557], [1.207, 6.571, 9.812], [9.002, 0.643, 12.837], [2.414, 0.45, 12.32], [8.904, 3.448, 11.332], [7.624, 4.59, 7.527], [2.219, 9.24, 10.407], [6.622, 9.977, 12.746], [3.122, 2.918, 11.882], [2.905, 1.209, 9.874], [8.337, 10.475, 7.787], [10.288, 6.881, 9.098], [7.386, 8.302, 8.835], [1.92, 4.06, 9.292], [8.407, 9.637, 10.834], [5.408, 3.419, 7.39], [9.9, 5.67, 8.092], [2.77, 9.384, 11.965], [5.752, 8.646, 12.404], [10.489, 1.35, 7.375], [3.357, 1.663, 6.095], [1.764, 5.203, 10.438], [8.288, 2.269, 6.455], [0.692, 4.706, 11.539], [3.194, 5.424, 11.218], [4.078, 4.591, 13.803], [7.9, 8.169, 10.354], [9.252, 4.658, 5.605], [2.946, 2.609, 7.376], [0.332, 9.541, 5.944], [4.361, 9.124, 11.752], [2.288, 4.052, 7.704], [7.985, 3.82, 6.137], [8.599, 2.178, 9.091], [7.804, 2.754, 10.361], [4.647, 9.438, 7.176], [2.791, 10.222, 9.238], [0.233, 6.815, 5.922], [1.908, 10.267, 7.894], [6.268, 4.406, 8.38], [8.918, 1.454, 7.693], [4.84, 5.424, 5.772], [3.853, 4.3, 12.168], [10.433, 8.205, 8.171], [2.17, 8.518, 13.177], [6.641, 3.769, 9.813], [7.622, 9.087, 7.45], [9.149, 7.118, 10.253], [4.16, 0.255, 6.323], [5.475, 5.844, 8.347], [10.439, 3.313, 11.828], [4.175, 7.852, 6.929], [10.364, 5.351, 6.56], [8.543, 8.26, 6.397], [1.026, 4.237, 6.703], [5.319, 7.78, 15.354], [5.373, 7.83, 13.735], [4.233, 2.712, 5.179], [7.154, 1.501, 11.151], [5.255, 3.833, 5.794], [1.984, 1.692, 19.329], [6.609, 0.728, 24.762], [7.183, 9.139, 20.835], [6.612, 4.227, 24.772], [1.358, 0.726, 24.763], [7.696, 0.58, 20.711], [2.653, 9.468, 24.394], [3.362, 5.913, 19.873], [5.311, 6.01, 20.361], [9.379, 2.475, 23.003], [4.138, 2.802, 18.577], [3.443, 0.004, 15.006], [5.069, 0.99, 21.069], [9.051, 7.727, 24.815], [6.657, 5.974, 22.811], [7.034, 5.801, 17.457], [10.301, 9.13, 18.86], [6.654, 9.477, 22.805], [2.134, 3.135, 17.622], [0.2, 0.702, 21.168], [5.222, 6.636, 18.33], [8.596, 7.108, 17.242], [6.658, 2.484, 22.809], [8.16, 3.855, 21.028], [6.891, 2.404, 20.787], [1.406, 5.972, 22.811], [2.656, 2.471, 24.396], [6.61, 7.728, 24.764], [0.984, 9.47, 20.55], [5.403, 4.16, 21.146], [7.905, 9.474, 24.389], [4.126, 9.47, 23.003], [-0.008, 0.725, 23.289], [7.906, 2.473, 24.393], [9.533, 2.378, 19.103], [7.906, 5.974, 24.396], [2.655, 5.969, 24.398], [-0.009, 7.724, 23.29], [3.799, 7.721, 24.821], [1.955, 8.951, 15.147], [3.804, 4.22, 24.823], [4.961, 0.204, 18.091], [5.24, 7.722, 23.293], [0.094, 4.482, 21.228], [4.128, 5.972, 23.01], [0.484, 2.583, 20.408], [1.358, 7.721, 24.766], [-0.005, 4.225, 23.293], [7.892, 0.847, 17.455], [1.411, 5.89, 20.352], [9.05, 0.722, 24.814], [9.377, 9.476, 22.997], [5.519, 7.834, 21.158], [3.798, 0.716, 24.816], [1.408, 2.481, 22.809], [0.607, 7.625, 21.172], [8.243, 4.144, 17.173], [1.655, 7.099, 18.573], [3.352, 6.497, 17.682], [5.245, 4.224, 23.297], [0.578, -0.05, 14.794], [3.798, 0.783, 19.604], [8.733, 1.853, 15.379], [4.131, 2.474, 23.009], [1.404, 9.472, 22.807], [9.054, 4.222, 24.816], [5.24, 0.722, 23.291], [7.192, 5.796, 19.509], [8.737, 5.734, 20.808], [1.361, 4.224, 24.771], [8.423, 7.723, 21.162], [9.378, 5.974, 23.007], [10.301, 7.558, 17.898], [2.836, 9.645, 20.062], [0.342, 2.663, 16.743], [2.348, 10.205, 16.874], [6.326, 2.641, 18.814], [3.74, 7.721, 15.923], [6.255, 4.062, 14.409], [8.976, 6.745, 14.169], [5.516, 4.167, 12.236], [6.086, 9.115, 15.933], [2.75, 4.85, 16.92], [9.02, 2.498, 17.295], [2.996, 0.517, 16.098], [5.326, 3.236, 18.269], [8.792, 7.862, 13.897], [10.025, 6.116, 19.27], [3.107, 1.752, 16.361], [1.437, 4.091, 19.252], [5.41, 4.266, 13.613], [6.563, 10.055, 17.5], [6.132, 6.497, 15.828], [9.165, 5.63, 14.422], [0.729, 7.809, 16.224], [10.009, 1.338, 14.226], [5.481, 4.203, 17.495], [6.994, 8.886, 18.808]]}, "run_times": ["melt and quench of 2 cells with the learned potential PET-MAD, 64 runs (170 atoms): 2,721 to 7,234 s each on 4 vCPUs (AMD EPYC, Intel Xeon).", "r²SCAN relaxation, 125 runs (170 atoms): 143 to 1,451 s each on 16 vCPUs (AMD EPYC, Intel Xeon).", "HSE06 single point, 4 runs (170 atoms): 526 to 774 s each on 16 vCPUs (AMD EPYC, Intel Xeon)."]}